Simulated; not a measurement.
{"formula": "Bi6Cu3S10I", "space_group": "Pnma", "property": "relaxed structure and ground state", "method": {"name": "MS2", "program": "VASP 6.6.1", "in_general": "The crystal is relaxed with density functional theory in VASP, a plane-wave PAW code, using MS2, a meta-GGA functional, with spin. DFT starts from a learned potential's guess (PET-MAD or PET-OMat) where that lies near the starting structure, and from the starting structure too where the guess goes far. A few collinear magnetic orders are tried wherever a moment survives, and the relaxation keeps the starting symmetry unless such an order lowers it. All this is at 0 K, for perfectly ordered crystals, without zero-point energy, spin–orbit coupling, a Hubbard U or long-range dispersion forces. VASP gives the energies, forces and stresses, and our own optimiser moves the atoms and the cell, with the stress corrected for the finite cutoff. In our tests, runs on one structure settled in states up to 0.17 eV per atom apart, and volumes were up to 8% too small.", "caveats": ["Spin–orbit coupling, which is left out, may narrow or close this gap. In our tests on 266 insulators with bismuth, pooled over methods from PBE and r²SCAN to hybrids and G₀W₀, it took 0.45 eV off the gap in the median, and up to 1.7."]}, "structure": {"cell": {"a": 17.413, "b": 3.98, "c": 27.324}, "sites": [["Bi", "4c", 0.0121, 0.25, 0.1484], ["Bi", "4c", 0.1347, 0.25, 0.741], ["Bi", "4c", 0.2471, 0.25, 0.3466], ["Bi", "4c", 0.3382, 0.25, 0.0744], ["Bi", "4c", 0.3997, 0.25, 0.5059], ["Bi", "4c", 0.4553, 0.25, 0.9366], ["Cu", "4c", 0.067, 0.25, 0.3065], ["Cu", "4c", 0.3162, 0.25, 0.6113], ["Cu", "4c", 0.3478, 0.25, 0.7537], ["S", "4c", 0.03, 0.25, 0.9465], ["S", "4c", 0.0834, 0.25, 0.5122], ["S", "4c", 0.1351, 0.25, 0.0774], ["S", "4c", 0.1414, 0.25, 0.8373], ["S", "4c", 0.1935, 0.25, 0.6359], ["S", "4c", 0.241, 0.25, 0.2507], ["S", "4c", 0.3745, 0.25, 0.8344], ["S", "4c", 0.398, 0.25, 0.6784], ["S", "4c", 0.474, 0.25, 0.2517], ["S", "4c", 0.4774, 0.25, 0.1166], ["I", "4c", 0.2504, 0.25, 0.9544]], "relaxed_in": "MS2", "starting_structure": "a measured one from the Crystallography Open Database", "before_relaxation": {"space_group": "Pnma", "cell": {"a": 17.476, "b": 4.008, "c": 27.391}, "sites": [["Bi", "4c", 0.0088, 0.25, 0.1457], ["Bi", "4c", 0.136, 0.25, 0.7421], ["Bi", "4c", 0.2433, 0.25, 0.345], ["Bi", "4c", 0.336, 0.25, 0.0738], ["Bi", "4c", 0.3998, 0.25, 0.5067], ["Bi", "4c", 0.4566, 0.25, 0.9375], ["Cu", "4c", 0.0509, 0.25, 0.3115], ["Cu", "4c", 0.3174, 0.25, 0.6191], ["Cu", "4c", 0.3503, 0.25, 0.7523], ["S", "4c", 0.0297, 0.25, 0.9464], ["S", "4c", 0.0836, 0.25, 0.5116], ["S", "4c", 0.1372, 0.25, 0.0764], ["S", "4c", 0.1425, 0.25, 0.8371], ["S", "4c", 0.1929, 0.25, 0.635], ["S", "4c", 0.24, 0.25, 0.2498], ["S", "4c", 0.3757, 0.25, 0.834], ["S", "4c", 0.4068, 0.25, 0.679], ["S", "4c", 0.4705, 0.25, 0.2522], ["S", "4c", 0.4746, 0.25, 0.1147], ["I", "4c", 0.2506, 0.25, 0.9546]]}}, "values": {"volume_Å3_per_atom": 23.67, "density_g_per_cm3": 6.64, "formation_energy_eV_per_atom": -0.301, "band_gap_eV": 0.71, "least_direct_gap_eV": 0.71, "magnetic_order": "none"}, "measured": ["Measured at an unlisted temperature: a = 17.476 Å, b = 4.008 Å and c = 27.391 Å (Liang et al., Journal of Solid State Chemistry, 2015; COD 1561613). The relaxed volume is 1.3% smaller. In the measured cell, the relaxed fractional coordinates put the farthest atom 0.31 Å from its measured place."], "notes_on_the_results": {"notes": ["Relaxed Bi₆Cu₃S₁₀I: space group Pnma, 80 atoms in the primitive cell, 23.67 Å³ per atom, 6.64 g/cm³", "Neighbours: Bi1 has 8 S (4 at 2.66 to 2.89 and 4 at 3.35 to 3.36 Å). Bi2 has 6 S at 2.63 to 3.05 Å [BiS₆ octahedron, uneven bonds, angles 81 to 109°]. Bi3 and Bi5 have 5 S at 2.61 to 2.93 Å, 1 Cu at 3.23 to 3.32 Å and 2 I at 3.56 to 3.57 Å. Bi4 has 5 S (2 at 2.66, 1 at 2.68 and 2 at 2.95 Å), 2 Cu at 3.49 Å and 1 I at 3.62 Å [1 more S at 3.54 Å]. Bi6 has 6 S at 2.63 to 3.13 Å and 1 I at 3.60 Å. Cu1 and Cu3 have 4 S at 2.24 to 2.62 Å and 2 Cu at 2.87 Å [CuS₄, with angles of 90 to 145°]. Cu2 has 4 S (1 at 2.24, 1 at 2.32 and 2 at 2.35 Å) and 1 Bi at 3.23 Å [CuS₄, with angles of 95, 110, 115 and 118°]. S1 and S4 have 5 Bi (3 at 2.61 to 2.85 and 2 at 3.35 to 3.36 Å). S2 has 5 Bi (1 at 2.63 and 4 at 2.95 Å). S3 has 2 Cu at 2.35 Å (115° apart) and 3 Bi (2 at 2.85 and 1 at 2.89 Å). S5 has 1 Cu at 2.24 Å and 3 Bi (2 at 2.66 and 1 at 3.05 Å). S6 has 2 Cu at 2.52 Å and 3 Bi (1 at 2.62 and 2 at 2.95 Å). S7 has 3 Cu (1 at 2.25 and 2 at 2.36 Å) and 3 Bi (2 at 2.93 and 1 at 3.13 Å). S8 has 2 Cu at 2.24 and 2.32 Å (119° apart) and 2 Bi at 2.66 Å. S9 has 1 Cu at 2.27 Å and 3 Bi (2 at 2.76 and 1 at 2.81 Å). S10 has 1 Cu at 2.62 Å and 3 Bi (1 at 2.68 and 2 at 2.73 Å). I has 6 Bi at 3.56 to 3.62 Å. The shortest Bi–Bi distance is 3.98 Å.", "Formation energy: −0.301 eV per atom, from rhombohedral Bi (space group R-3m), fcc Cu (space group Fm-3m), orthorhombic S₈ (space group Fddd) and solid I₂ (space group Cmce).", "Magnetism: no moments survive from a start with parallel spins.", "Band gap (MS2): 0.71 eV, direct, at Γ. Spin–orbit coupling, which is left out, may narrow or close this gap. In our tests on 266 insulators with bismuth, pooled over methods from PBE and r²SCAN to hybrids and G₀W₀, it took 0.45 eV off the gap in the median, and up to 1.7."]}, "run_times": {"this_calculation": ["The learned potential PET-MAD, first guess at the structure, which DFT may not use (80 atoms): 14 s on 4 vCPUs (AMD EPYC).", "VASP, MS2 single point (80 atoms, 5 k-points, spin-polarised, light settings): 2.9 h on 16 vCPUs (AMD EPYC).", "VASP, MS2 single point (80 atoms, 32 k-points): 5.3 h on 32 vCPUs (AMD EPYC).", "The learned potential PET-OMat, finite-difference Hessian to precondition DFT's relaxation, 2 runs (80 atoms): 18 to 20 s each on 4 vCPUs (Intel Xeon).", "VASP, MS2 relaxation, 2 runs (80 atoms): 4.0 h (12 k-points, 3 steps) and 4.5 h (8 k-points, 8 steps) on 32 vCPUs.", "VASP, MS2 single point with band energies (80 atoms, 12 k-points, bands at 40 k-points): 2.5 h on 32 vCPUs (AMD EPYC).", "Together these used 570 vCPU-hours."]}}